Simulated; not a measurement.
{"formula": "AlWO4", "space_group": "C2/m", "property": "point defect", "of": {"defect": "Cl on O's site", "site": ["O", "4i", 0.0978, 0, 0.8001]}, "method": {"name": "HSE06 supercell at one k-point, with the atoms held where r²SCAN left them after a search in PBEsol, and corrected for its size", "program": "VASP 6.6.1, with our DFT code for the band gap and the permittivities, and pydefect 0.10.1 for the correction", "known_error": "Twenty donors' levels were 0.13 eV from measured ones on average, but the eight deeper than 0.1 eV were 0.3 off and the worst 1.2."}, "notes": ["Only the nearest neighbours are listed, so longer bonds may be left out.", "The remaining notes are on the crystal's structure and ground state.", "The gap in r²SCAN is typically 20 to 30% too narrow, by our tests."], "structure": {"cell": {"a": 9.112, "b": 5.72, "c": 4.56, "beta": 92.32}, "sites": [["Al", "4i", 0.2395, 0, 0.511], ["W", "4g", 0, 0.2721, 0], ["O", "4i", 0.0978, 0, 0.8001], ["O", "4i", 0.3851, 0, 0.2226], ["O", "8j", 0.1503, 0.2539, 0.3021]], "relaxed_in": "r²SCAN", "starting_structure": "a measured one from the Crystallography Open Database"}, "values": {"host_band_gap_eV": 2.34, "stable_charges": [1, 0], "further_charges_may_be_stable": true, "transition_levels": [{"charges": "+1/0", "above_valence_band_eV": 1.77, "below_conduction_band_eV": 0.57}]}, "ground_state": {"method": "r²SCAN", "program": "our DFT code", "energy_above_hull_meV_per_atom": 0, "magnetic_order": "none"}, "notes_on_the_results": {"notes": ["Charges from +1 to −1 were calculated, in a supercell of 96 atoms whose images lie 10.8 Å apart. There, at one mean-value k-point, away from Γ, VASP relaxed ten defect structures with PBEsol, and then, with r²SCAN, the best at each charge that the defect held. A relaxation stops, often at its first step in the second functional, once it is predicted to gain under 4 meV more in the first or 8 meV in the second, and that gain is counted. One that runs out of steps may have up to 50 meV left. The size correction (after Kumagai and Oba) uses a static permittivity of 9 to 31 by axis. Of three sites it is on the one that is lowest at a charge of +1, by 0.23 and 0.56 eV in PBEsol. Its other charges were started only there, and on another site its levels may differ.", "VASP then ran HSE06 on two of the defect's structures and on the perfect cell, with the atoms held. Those are the states that were stable in r²SCAN or might become so, and the hybrid hasn't tested any other charge. The valence-band top is the perfect cell's highest level, moved by r²SCAN's step from its k-point to the true top, and the gap of 2.3 eV is HSE06's by our DFT code. These values leave out spin–orbit coupling, which narrows the ground state's gap by 0.02 eV.", "As the Fermi level rises through the gap, the defect's charge goes from +1 to 0. (+1/0) lies 1.77 eV above the valence-band top and 0.57 eV below the conduction-band bottom. No negative state was found to be stable in the gap (but no starting structure put a second electron into the first one's distortion).", "Counting from the valence-band top, the study from r²SCAN's energies, in the same gap, has (+1/0) at 1.52 eV. That study's energy at a charge of 0 isn't plain r²SCAN's, whose self-interaction tends to spread a carrier. The trapped electron's energy is taken from its orbital, as calculated in the same structure without that carrier.", "At a charge of +1, it has 1 Al at 2.13 Å and 2 W at 2.30 Å, where O had 1 Al at 1.88 Å and 2 W at 2.03 Å. At a charge of 0, with one unpaired electron and 73% of the atoms' spin on two W, it has 1 Al at 2.12 Å and 2 W at 2.31 Å, where O had 1 Al at 1.88 Å and 2 W at 2.03 Å.", "With self-interaction taken out, the study in r²SCAN traps an electron 0.82 eV from the conduction-band bottom, at a charge of 0. Methods can differ by half an eV or more on such a carrier, even on one structure."]}, "run_times": {"this_property": ["Our DFT code, r²SCAN single point (12 atoms, 80 k-points): 4 s on 4 vCPUs (AMD EPYC).", "Our DFT code, HSE06 single point with band energies (12 atoms, 126 k-points, bands at 4 k-points): 43 s on 16 vCPUs (AMD EPYC).", "Our DFT code, r²SCAN single point with band energies (12 atoms, 189 k-points, bands at 4 k-points): 7 s on 4 vCPUs (AMD EPYC).", "Our DFT code, r²SCAN DFPT Γ-point phonons, permittivity and Born charges with their ground state (12 atoms, 192 k-points, 256-point k-mesh for the field's response in a reduced basis): 5.9 min on 16 vCPUs (AMD EPYC).", "pydefect, finite-size charge corrections, 20 runs: 2 to 4 s each on 4 vCPUs (AMD EPYC), summing to 49 s.", "Its runs, timed or not, include those on the perfect crystal, and the semilocal search for the defect's structures."]}}